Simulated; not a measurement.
{"fragment": "Rh(CH2CHCH2)(CH2CHCH)", "formula": "RhC6H9", "face": "Rh(111)", "about": "Part of a network of reactions for the thermal atomic layer deposition of Rh on itself. The slab was cut from the crystal at rev-vdW-DF2's lattice (a = 3.811 Å), and is 6.6 Å thick, with its lowest 50% of atoms held. In rev-vdW-DF2's tests of this slab with Cl, CO and an adatom, a finer k-mesh than the energies' moved an energy of adsorption by up to 0.01 eV (0.6%), a wider cell (where the site was the same) by 0.04 eV (2.1%), and more held layers by 0.06 eV (3.0%), where the percentages are of those energies' mean size. The clean slab has no moment in rev-vdW-DF2, but r²SCAN+rVV10 has a magnetic state that is 3 meV an atom lower, which isn't used.", "method": "Plane-wave PAW DFT. rev-vdW-DF2 made the structures and vibrations, from starts that learned potentials proposed, and r²SCAN+rVV10, optB88-vdW and RPBE are single points on those structures. optB88-vdW is close kin to rev-vdW-DF2, so their agreement shows little, and RPBE has no dispersion, so it binds large fragments too weakly. A star marks what is adsorbed. Each fragment is alone in its cell on a clean face, where a film that grows is crowded and rough. Energies are electronic, with no zero-point energy unless they say so. The slab is Rh64, with its lowest 32 atoms held, in a cell of 1.01 nm² by 25 Å, with a dipole correction. Its k-mesh is 2×2 shifted for structures and 3×3 shifted for energies, which are extrapolated from a Gaussian smearing of 0.2 eV. Each energy had a search for lower electronic states. rev-vdW-DF2's also tested for a magnet, and the other methods have spin only where it found one. Free molecules and solids were relaxed in rev-vdW-DF2 too, in cells and meshes of their own, and each method has one cutoff for them and the slab. Atoms count as bonded within 1.22 times the sum of their covalent radii plus 0.1 Å, and hollows of different stacking aren't told apart. Wavenumbers are with the slab held still, so by the reduced mass the stretch of a bond to one of its atoms is too low, by up to about half where that atom is much the lighter.", "search": "The learned potential PET-MAD relaxed 112 starts, which were made by docking it at random sites. It then tried 96 changes to the lowest. Another learned potential relaxed 144 more starts. DFT relaxed 5 of the proposed structures.", "known_errors": ["Against 9 binding energies of H, O and small molecules on Ru, Rh and Ir, derived from measurements, the mean absolute error was 0.33 eV (29% of the mean size) in rev-vdW-DF2, 0.49 (43%) in r²SCAN+rVV10, 0.33 (29%) in optB88-vdW and 0.29 (25%) in RPBE. In rev-vdW-DF2, all of them were too strong. RPBE's error is mostly that of NH₃ and two alkanes, which it binds too weakly or not at all. In rev-vdW-DF2, 7 differences between them of over 0.2 eV (0.61 on average) were 25% off, and 100% had the right sign. So rev-vdW-DF2 missed our pass mark (0.2 eV and 25%, with differences under 50% off and 85% right in sign). Trends between faces are barely tested. No measured case had a halogen, a precursor or a large ligand, or was on Mo or a compound.", "In all 26 whole reactions that were checked against tabulated enthalpies (of metal halides, carbonyls and RuO₄), all four methods put the way from the gaseous precursor to the film too far uphill, by a mean 1.6 to 1.9 eV a molecule (47% to 57% of the mean size). Their spread doesn't show this error, and how it's shared among the steps is unknown.", "A random 75 early fragments were searched again, about three times as hard and from another seed. In rev-vdW-DF2 that found a state over 0.1 eV lower (3% of a mean formation energy) in 6 of them, by at most 0.8 eV. The larger ones among them had had about 50 to 65 starts on PET-MAD, where later ones have 112."], "first_starts_that_became_something_else_on_PET-MAD": {"Rh(CH2CHCH)* + CH2CHCH2*": 5, "Rh(CH2CHCH2)(CH2CHC)* + H*": 3, "Rh(CH2CHCH)2* + H*": 2, "Rh(CH2CHCH2)(CHCHCH)* + H*": 1, "others": 1}, "formation_energy_eV": {"reaction": "Rh(solid) + 6 CH4(g) → Rh(CH2CHCH2)(CH2CHCH)* + 7.5 H2(g)", "rev-vdW-DF2": 4.97, "r²SCAN+rVV10": 5.28, "optB88-vdW": 4.92, "RPBE": 7.14, "range": "2.22 eV, 40% of their mean size (0.36 eV without RPBE)", "signs": "agree"}, "in_rev-vdW-DF2": {"bonded": "Rh to 3 Rh; C to 1 Rh (×4)", "bonds_to_the_slab_Å": {"Rh1–Rh(s)": [2.49, 2.51, 2.73], "C2–Rh(s)": [2.17], "C10–Rh(s)": [2.08], "C12–Rh(s)": [2.24], "C14–Rh(s)": [2.15]}, "own_bonds_Å": {"Rh1–C5": 2.19, "C2–C5": 1.46, "Rh1–C7": 2.13, "C5–C7": 1.41, "Rh1–C10": 1.98, "C10–C12": 1.46, "C12–C14": 1.42}, "bader_charge_e": -0.11, "bader_charges_e": {"Rh1": 0.28, "C2": -0.12, "C5": -0.08, "C7": -0.13, "C10": -0.2, "C12": -0.08, "C14": -0.1}, "work_function_eV": {"clean": 5.43, "with_it": 4.4}, "d_band_centre_of_the_bonded_atoms_when_clean_eV": -1.77, "largest_move_of_a_slab_atom_Å": 0.22, "wavenumbers_cm-1": "70 77 99 103 124 152 160 197 303 323 380 391 428 431 465 481 560 608 698 715 754 852 860 898 915 922 929 953 975 1002 1165 1169 1186 1199 1341 1350 1400 1423 1455 2905 2928 2964 2999 3006 3007 3023 3083 3100", "poses_and_their_eV_above_it_on_the_structures_mesh": [["Rh to 3 Rh; C to 1 Rh (×4)", 0.0], ["Rh to 4 Rh; C to 1 Rh (×4)", 0.05], ["Rh to 3 Rh; C to 1 Rh (×3)", 0.06], ["Rh to 3 Rh; C to 1 Rh (×2); C to 2 Rh; H to 1 Rh", 0.12], ["Rh to 4 Rh; C to 1 Rh (×5)", 0.13]], "structure_Å": "Rh1 0.00 0.00 1.99; C2 -2.45 1.37 2.38; H3 -3.56 1.37 2.39; H4 -2.05 2.34 2.72; C5 -1.89 0.21 3.06; H6 -2.47 -0.72 2.99; C7 -0.79 0.25 3.95; H8 -0.40 1.21 4.30; H9 -0.59 -0.60 4.60; C10 1.43 -1.36 2.16; H11 2.31 -1.02 2.73; C12 1.16 -2.79 2.23; H13 2.02 -3.41 2.52; C14 -0.12 -3.41 2.27; H15 -0.19 -4.44 2.64; H16 -1.01 -2.80 2.46; Rh(s) -1.03 -1.04 -0.03; Rh(s) 1.76 -0.97 0.14; Rh(s) 0.44 1.44 -0.02; Rh(s) -2.27 1.34 0.22; Rh(s) 0.41 -3.36 0.20"}, "run_times": ["a search for a fragment's poses with the learned potential PET-MAD (80 atoms): 934 s on 16 vCPUs (AMD EPYC).", "relaxations with a learned potential, and not DFT (80 atoms): 39 s on one shared H100.", "rev-vdW-DF2 relaxation of a slab, 6 runs (64 to 80 atoms): 27 to 321 s each on 16 vCPUs (AMD EPYC).", "rev-vdW-DF2 single point on a slab, with a search for lower electronic states, 4 runs (64 to 80 atoms): 18 to 450 s each on 16 vCPUs (AMD EPYC).", "r²SCAN+rVV10 single point on a slab, with a search for lower electronic states, 2 runs (64 to 80 atoms): 101 to 169 s each on 16 vCPUs (AMD EPYC).", "optB88-vdW single point on a slab, with a search for lower electronic states, 2 runs (64 to 80 atoms): 40 to 53 s each on 16 vCPUs (AMD EPYC).", "RPBE single point on a slab, with a search for lower electronic states, 2 runs (64 to 80 atoms): 29 to 63 s each on 16 vCPUs (AMD EPYC).", "rev-vdW-DF2 force constants of an adsorbate by finite differences in the DFT code, 3 runs (80 atoms): 510 to 778 s each on 16 vCPUs (AMD EPYC)."]}